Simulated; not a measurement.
{"formula": "Ca2HfSnO6", "space_group": "P2_1/c", "property": "Mössbauer parameters", "of": {"nucleus": "119Sn"}, "method": {"name": "r²SCAN", "program": "dft", "known_error": "In our tests its isomer shifts missed 27 measured ones by 0.12 mm/s on average, and its splittings were typically a quarter off, and too large for tin(II)."}, "notes": ["The parameters are for atoms at rest. Velocities are for the γ ray of 23.87 keV. The splitting has the sign of eQVzz, for the excited level's tabulated quadrupole moment Q of −132 mb (Stone, IAEA, INDC(NDS)-0833, 2021).", "The isomer shift is against CaSnO₃ or SnO₂, from the density at the nucleus by a straight line that is fitted to the measured shifts of 27 sites. How well it ranks similar crystals hasn't been tested.", "Spin–orbit coupling is left out, which can move the gradients at and beside Hf and Sn. In our tests it moved some heavy elements' by next to nothing, and Bi's in Bi₂Se₃ by over half.", "The remaining notes are on the crystal's structure and ground state.", "The gap in r²SCAN is typically 20 to 30% too narrow, by our tests."], "structure": {"cell": {"a": 5.535, "b": 5.707, "c": 9.663, "beta": 124.79}, "sites": [["Ca", "4e", 0.2644, 0.051, 0.751], ["Hf", "2a", 0, 0, 0], ["Sn", "2d", 0.5, 0, 0.5], ["O", "4e", 0.1489, 0.0371, 0.2511], ["O", "4e", 0.2548, 0.7017, 0.0545], ["O", "4e", 0.3551, 0.2023, 0.053]], "relaxed_in": "r²SCAN", "starting_structure": "a calculated one from the Alexandria database"}, "values": {"sites": {"Sn": {"isomer_shift_mm_per_s": 0.05, "quadrupole_splitting_mm_per_s": -0.16, "Vzz_1e21_V_per_m2": 1.74, "asymmetry": 0.8, "Vzz_axis": "at 43° to its shortest bond (to O)"}}}, "ground_state": {"method": "r²SCAN", "program": "dft", "energy_above_hull_meV_per_atom": 0, "magnetic_order": "none"}, "notes_on_the_results": {"notes": ["By Löwdin's projections, Sn's valence shell holds 0.79 s and 1.52 p electrons, of which the p orbital along the axis of Vzz holds 0.50 electrons, and the two across it 0.51 each on average. These counts move charge from anions to cations, so they compare only between sites with like neighbours, and to about 0.03 electron. In our tests an imbalance of under 0.2 electron followed the gradient poorly. In a few test crystals an s electron was worth about +3.6 mm/s of shift, and a p electron −0.4."]}, "run_times": {"this_property": ["r²SCAN single point with electric field gradients (20 atoms, 150 k-points): 9 s on 16 vCPUs (AMD EPYC).", "r²SCAN single point (20 atoms, 150 k-points): 15 s on 16 vCPUs (AMD EPYC).", "Together these used 6.4 vCPU-minutes."]}}